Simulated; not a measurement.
{"material": "amorphous SiO₂/largely crystalline HfO₂ with an oxide layer of 50% B and 50% Sr", "family": "dipole layers between amorphous silica and largely crystalline hafnia", "design": {"dopant": "B", "codopant": "Sr", "share": 50}, "added_cations_1e14_per_cm2": {"B": 3.63, "Sr": 3.63}, "method": "Learned potentials made this structure. NEP89 quenched the two films, and PET-MAD relaxed them, and then, with every mass set to 25 u, melted the middle of the stack at 5000 K, held it at 3200 K for 4.5 ps, cooled it to 1400 K in 9 ps and then to 100 K, and relaxed it. r²SCAN at 500 eV (PAW, Γ point, dipole correction) then relaxed it for up to 12 steps, towards 0.12 eV/Å. Atoms tagged 0 stayed where the potentials put them, and those tagged 2 moved as one body. The undoped stacks' and crystalline oxides' values were calculated beforehand in the DFT code, with the same PAW files. A threshold shift is the vacuum step of a blank, which is the same stack with a layer of HfO₂, less this stack's.", "check_against_measurements": "This method missed its check: for six elements, differences between mean shifts were 0.32 V off, where 0.25 was allowed and predicting no change gives 0.44. That supports a large change's direction, and not its size. The other quantities are unchecked. No measured shift was compared for B. Measured with Sr alone, in other stacks: the most negative of five caps of unknown dose (Kirsch et al., Applied Physics Letters, 2008), whose shifts were 0.25 to 0.6 V in size (Sivasubramani et al., VLSI Symposium 2007).", "limits": "There is no silicon channel, gate metal or fixed charge, and the layer was put at the interface by hand. The potentials have no explicit long-range electrostatics. PET-MAD's energies favour large dipoles more than r²SCAN's do, so it probably exaggerates differences between layers. The slab's free faces can set its gap. The melt's height is fixed by an assumed volume for each oxide, which the added thickness mostly repeats.", "note": "This is one small glass. Its step scatters from glass to glass by 0.6 to 1.2 V, depending on the layer, so only the mean of many is a prediction. A state's shares are as the DFT code divides it among the atoms, and another division would give other shares.", "zero_of_the_shifts": "The blank only adds HfO₂ to HfO₂, which should shift nothing, yet its vacuum step lies 0.26 ± 0.05 V from that of the stack with no layer, for an unknown cause. So the zero of these shifts is unsure by about that much, and those from the blank were mostly more negative than the measured ones.", "threshold_shift_of_all_cells_V": {"mean": -0.779, "standard_error": 0.09, "cells": 127, "mean_from_the_stack_with_no_layer": -0.516}, "r2SCAN": {"vacuum_step_hafnia_less_silica_eV": -0.327, "slab_gap_eV": 4.55, "highest_filled_state_shares": {"O": 0.94, "Si": 0.0, "Hf": 0.04, "Sr": 0.01, "B": 0.0}, "lowest_empty_state_shares": {"O": 0.65, "Si": 0.24, "Hf": 0.05, "Sr": 0.03, "B": 0.03}, "threshold_shift_V": -1.222, "largest_force_left_eV_per_angstrom": 0.099, "dopants": {"B": {"effective_coordination_number": 2.7, "oxygen_bond_angstrom": 1.342, "share_of_its_oxygens_on_Si": 0.2, "share_of_its_oxygens_on_Hf": 0.5}, "Sr": {"effective_coordination_number": 5.28, "oxygen_bond_angstrom": 2.561, "share_of_its_oxygens_on_Si": 0.3, "share_of_its_oxygens_on_Hf": 0.6}}, "Si_O_Si_bridges": 46, "oxygens_on_one_Si": 4, "O_O_bonds": 0}, "structure_from_the_learned_potentials": {"cell_angstrom": [10.5, 10.5, 29.0], "elements": "O O Si O O O O O O O Si O O O Si Si O O Si Si O O Si Si O O Si O Si Si O Si Si Si Si Si O Si Si O Si O Si O O O O O Si O O O O O O Si O O O O O O O Si O O Si O O O O O Hf O O Hf O O O O O Hf Hf Hf O Hf O O O O Hf O O O Hf O O Hf Hf O O O O O O O Hf O O O Hf Hf Hf O O O O O O O O Hf O O O Hf Hf Hf O Hf O Hf O O Hf O O O O Hf Hf Hf O O Sr B O O Sr O O O Sr O O O B O B O B Sr", "tags": "010111010010110100001001011111000111000000000101000011110111110111111000211212212211112222212211112211211212211121122121221121121222211211221221111111111111111111", "positions_angstrom": [[8.918, 8.432, 8.43], [3.333, 0.132, 12.295], [9.775, 1.052, 7.196], [7.832, 10.194, 10.116], [9.471, 8.591, 11.198], [5.577, 0.701, 11.119], [4.837, 8.443, 8.028], [10.239, 6.858, 12.882], [6.283, 1.078, 8.644], [0.777, 1.049, 6.609], [6.454, 7.712, 11.897], [5.702, 6.305, 5.599], [0.973, 0.082, 11.005], [4.803, 6.487, 9.983], [7.134, 6.383, 6.472], [1.734, 10.316, 12.418], [3.78, 4.45, 5.344], [2.109, 9.531, 5.484], [1.842, 8.138, 6.325], [5.511, 2.351, 7.998], [7.627, 7.925, 13.0], [2.535, 3.349, 7.298], [4.111, 5.93, 5.995], [7.935, 3.823, 10.444], [6.579, 3.515, 7.775], [1.626, 8.745, 12.685], [0.504, 1.28, 10.027], [3.919, 4.619, 11.621], [9.275, 8.22, 12.805], [8.416, 8.705, 9.963], [4.159, 5.885, 7.619], [8.142, 3.76, 7.497], [2.794, 3.078, 8.867], [10.29, 3.505, 12.096], [2.378, 4.956, 11.167], [1.385, 7.152, 12.78], [8.94, 2.442, 6.896], [2.239, 0.499, 6.182], [9.228, 8.556, 6.839], [8.087, 7.658, 6.07], [5.133, 6.892, 8.462], [8.111, 5.044, 6.472], [3.501, 2.99, 6.033], [4.367, 2.756, 9.067], [4.866, 2.257, 6.524], [10.307, 2.292, 11.055], [2.849, 6.98, 5.676], [6.474, 4.508, 10.569], [3.508, 9.333, 8.357], [3.264, 0.193, 7.463], [6.653, 6.576, 8.014], [2.259, 8.384, 7.894], [7.181, 7.725, 10.43], [2.03, 6.517, 11.407], [1.245, 4.211, 12.056], [4.455, 10.057, 11.294], [0.204, 7.961, 6.382], [2.308, 4.423, 9.644], [7.621, 2.248, 10.634], [5.832, 6.279, 12.328], [5.248, 8.791, 11.932], [1.238, 0.641, 13.702], [8.663, 4.085, 9.008], [6.845, 0.936, 10.151], [3.664, 9.699, 9.916], [8.963, 4.337, 11.608], [5.246, 5.391, 11.11], [1.866, 1.876, 9.397], [10.185, 3.166, 13.671], [9.102, 10.183, 6.587], [2.8, 1.732, 5.251], [9.939, 0.973, 8.816], [10.329, 7.92, 23.322], [5.09, 2.511, 19.842], [8.578, 2.494, 19.908], [6.828, 2.672, 23.325], [1.589, 5.007, 20.082], [1.582, 3.966, 23.696], [3.329, 1.197, 21.935], [10.426, 7.485, 18.007], [10.327, 9.172, 21.739], [3.329, 2.671, 23.323], [5.077, 1.068, 18.36], [10.319, 8.893, 19.59], [1.551, 2.478, 19.796], [8.604, 6.283, 18.212], [8.579, 1.527, 23.749], [3.329, 6.448, 21.937], [6.83, 6.447, 21.936], [8.577, 9.216, 23.697], [8.579, 5.335, 22.224], [8.539, 10.329, 20.091], [10.33, 6.45, 21.933], [1.578, 1.525, 23.747], [1.536, 0.972, 18.191], [5.158, 9.392, 15.24], [1.601, 10.317, 19.943], [10.32, 3.608, 19.599], [3.329, 7.921, 23.324], [5.078, 1.525, 23.748], [3.31, 7.418, 18.124], [1.569, 7.796, 19.922], [10.328, 1.198, 21.936], [3.44, 10.122, 18.003], [10.328, 4.974, 18.101], [5.079, 6.775, 23.749], [5.153, 6.342, 18.466], [6.828, 9.171, 21.74], [10.328, 3.922, 21.742], [1.978, 6.665, 14.156], [6.841, 8.927, 19.567], [8.596, 1.071, 18.465], [6.83, 7.92, 23.324], [8.515, 6.29, 16.226], [3.418, 4.839, 18.132], [5.074, 3.966, 23.697], [8.575, 3.967, 23.699], [5.104, 7.813, 19.884], [6.829, 1.198, 21.937], [1.562, 0.367, 16.082], [8.581, 6.775, 23.749], [5.079, 0.085, 22.224], [8.568, 7.802, 19.701], [3.317, 2.135, 18.063], [3.328, 3.921, 21.739], [3.294, 3.498, 19.661], [6.854, 3.665, 19.651], [1.577, 0.086, 22.221], [5.104, 5.071, 20.086], [5.078, 5.336, 22.224], [5.078, 9.215, 23.697], [8.577, 0.086, 22.224], [6.828, 3.92, 21.741], [9.535, 9.102, 14.083], [3.333, 8.908, 19.608], [1.577, 9.216, 23.695], [10.304, 2.202, 18.038], [8.566, 5.031, 20.038], [3.329, 9.17, 21.74], [10.329, 2.671, 23.325], [1.488, 6.296, 18.517], [1.578, 5.336, 22.224], [1.577, 6.775, 23.749], [10.079, 1.374, 15.249], [7.695, 8.486, 15.617], [5.152, 0.095, 15.612], [6.916, 10.26, 18.004], [8.346, 2.988, 15.135], [6.466, 3.91, 16.006], [2.066, 5.775, 16.522], [10.188, 10.219, 18.101], [4.549, 5.748, 16.337], [10.498, 5.398, 15.175], [5.195, 1.267, 16.081], [6.853, 2.298, 18.027], [6.749, 7.541, 17.96], [0.8, 0.757, 15.021], [6.801, 5.0, 18.122], [3.337, 5.405, 16.829], [5.109, 10.34, 20.028], [9.458, 2.459, 14.677], [2.808, 8.372, 15.75]]}, "structure_after_r2SCAN": {"cell_angstrom": [10.5, 10.5, 29.0], "elements": "O O Si O O O O O O O Si O O O Si Si O O Si Si O O Si Si O O Si O Si Si O Si Si Si Si Si O Si Si O Si O Si O O O O O Si O O O O O O Si O O O O O O O Si O O Si O O O O O Hf O O Hf O O O O O Hf Hf Hf O Hf O O O O Hf O O O Hf O O Hf Hf O O O O O O O Hf O O O Hf Hf Hf O O O O O O O O Hf O O O Hf Hf Hf O Hf O Hf O O Hf O O O O Hf Hf Hf O O Sr B O O Sr O O O Sr O O O B O B O B Sr", "tags": "010111010010110100001001011111000111000000000101000011110111110111111000211212212211112222212211112211211212211121122121221121121222211211221221111111111111111111", "positions_angstrom": [[8.918, 8.432, 8.43], [3.332, 0.168, 12.262], [9.775, 1.052, 7.196], [7.836, 10.203, 10.115], [9.497, 8.583, 11.135], [5.584, 0.722, 11.119], [4.837, 8.443, 8.028], [10.272, 6.881, 12.814], [6.283, 1.078, 8.644], [0.777, 1.049, 6.609], [6.465, 7.744, 11.894], [5.702, 6.305, 5.599], [1.006, 0.012, 10.902], [4.802, 6.491, 9.978], [7.134, 6.383, 6.472], [1.739, 10.306, 12.339], [3.78, 4.45, 5.344], [2.109, 9.531, 5.484], [1.842, 8.138, 6.325], [5.511, 2.351, 7.998], [7.668, 7.954, 12.955], [2.535, 3.349, 7.298], [4.111, 5.93, 5.995], [7.939, 3.829, 10.449], [6.579, 3.515, 7.775], [1.701, 8.742, 12.661], [0.521, 1.258, 10.008], [3.914, 4.65, 11.62], [9.312, 8.238, 12.743], [8.407, 8.71, 9.949], [4.159, 5.885, 7.619], [8.142, 3.76, 7.497], [2.794, 3.078, 8.867], [10.32, 3.483, 12.073], [2.38, 4.982, 11.128], [1.411, 7.151, 12.672], [8.94, 2.442, 6.896], [2.239, 0.499, 6.182], [9.228, 8.556, 6.839], [8.087, 7.658, 6.07], [5.133, 6.892, 8.462], [8.111, 5.044, 6.472], [3.501, 2.99, 6.033], [4.367, 2.756, 9.067], [4.866, 2.257, 6.524], [10.338, 2.256, 11.053], [2.849, 6.98, 5.676], [6.481, 4.522, 10.59], [3.508, 9.333, 8.357], [3.264, 0.193, 7.463], [6.653, 6.576, 8.014], [2.259, 8.384, 7.894], [7.165, 7.743, 10.412], [2.002, 6.544, 11.264], [1.251, 4.227, 12.009], [4.463, 10.076, 11.286], [0.204, 7.961, 6.382], [2.325, 4.432, 9.616], [7.624, 2.255, 10.63], [5.831, 6.316, 12.32], [5.25, 8.811, 11.927], [1.142, 0.694, 13.518], [8.663, 4.085, 9.008], [6.851, 0.943, 10.15], [3.681, 9.706, 9.908], [8.982, 4.313, 11.603], [5.248, 5.414, 11.114], [1.873, 1.876, 9.386], [10.236, 3.14, 13.639], [9.102, 10.183, 6.587], [2.8, 1.732, 5.251], [9.939, 0.973, 8.816], [10.443, 7.814, 23.047], [5.188, 2.407, 19.587], [8.682, 2.403, 19.624], [6.942, 2.566, 23.05], [1.722, 4.903, 19.792], [1.695, 3.86, 23.421], [3.442, 1.091, 21.66], [10.543, 7.413, 17.768], [10.441, 9.066, 21.464], [3.442, 2.565, 23.047], [5.172, 0.968, 18.113], [10.428, 8.807, 19.331], [1.657, 2.385, 19.526], [8.69, 6.208, 17.96], [8.693, 1.421, 23.474], [3.442, 6.342, 21.662], [6.944, 6.341, 21.661], [8.691, 9.11, 23.422], [8.693, 5.229, 21.949], [8.638, 10.24, 19.812], [10.443, 6.344, 21.658], [1.691, 1.419, 23.472], [1.634, 0.892, 17.946], [5.267, 9.351, 14.981], [1.716, 10.219, 19.673], [10.421, 3.52, 19.325], [3.443, 7.815, 23.049], [5.192, 1.419, 23.473], [3.408, 7.298, 17.897], [1.677, 7.7, 19.684], [10.442, 1.092, 21.661], [3.559, 10.003, 17.718], [10.422, 4.896, 17.822], [5.193, 6.669, 23.474], [5.267, 6.247, 18.213], [6.942, 9.065, 21.465], [10.442, 3.816, 21.467], [2.071, 6.569, 13.967], [6.949, 8.838, 19.306], [8.703, 0.988, 18.187], [6.944, 7.814, 23.048], [8.661, 6.352, 16.003], [3.642, 4.688, 17.812], [5.188, 3.86, 23.422], [8.689, 3.861, 23.424], [5.213, 7.712, 19.629], [6.943, 1.092, 21.662], [1.593, 0.341, 15.851], [8.695, 6.669, 23.474], [5.192, -0.021, 21.949], [8.674, 7.711, 19.441], [3.423, 2.027, 17.804], [3.442, 3.815, 21.464], [3.402, 3.404, 19.39], [6.955, 3.57, 19.378], [1.691, -0.02, 21.946], [5.22, 4.97, 19.819], [5.192, 5.23, 21.949], [5.192, 9.109, 23.422], [8.691, -0.02, 21.948], [6.942, 3.814, 21.466], [9.61, 9.178, 13.959], [3.44, 8.802, 19.347], [1.69, 9.11, 23.42], [10.415, 2.125, 17.779], [8.665, 4.929, 19.765], [3.442, 9.064, 21.464], [10.442, 2.565, 23.05], [1.575, 6.221, 18.27], [1.692, 5.23, 21.949], [1.691, 6.669, 23.474], [10.021, 1.295, 15.134], [7.826, 8.565, 15.564], [5.24, 0.051, 15.35], [7.043, 10.149, 17.699], [8.357, 2.987, 15.041], [6.349, 3.708, 15.775], [2.174, 5.664, 16.312], [10.289, 10.134, 17.843], [4.637, 5.764, 16.032], [10.573, 5.333, 15.064], [5.274, 1.228, 15.806], [6.928, 2.188, 17.776], [6.848, 7.455, 17.718], [0.761, 0.722, 14.856], [6.898, 4.898, 17.825], [3.466, 5.33, 16.565], [5.226, 10.236, 19.752], [9.456, 2.424, 14.603], [3.011, 8.212, 15.526]]}, "run_times": ["melt and quench of 2 cells with the learned potential PET-MAD, 64 runs (162 atoms): 2,868 to 6,389 s each on 4 vCPUs (AMD EPYC).", "r²SCAN relaxation, 128 runs (162 atoms): 114 to 1,656 s each on 16 vCPUs (AMD EPYC, Intel Xeon).", "HSE06 single point, 4 runs (162 atoms): 556 to 766 s each on 16 vCPUs (AMD EPYC, Intel Xeon)."]}